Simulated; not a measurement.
{"formula": "KCuMnBr5", "space_group": "C2/c", "property": "relaxed structure and formation energy", "method": {"name": "r²SCAN+U+rVV10 (U = 1.7 eV on Mn)", "program": "dft", "known_error": "On oxides and halides with a U in our tests, it missed measured formation enthalpies by 0.03 eV per atom and volumes by 2% on average. Its competing phases and elements may have used any of our builds. Put on one zero, their energies agreed within 0.13 meV per atom in nine of ten, but about one magnetic run in fifty ended in another state."}, "notes": ["A learned potential took the relaxation's first steps, and DFT finished it. No distortion of lower symmetry was looked for, except any that an order of spins or orbitals brings, so the crystal may be unstable against one.", "The hull is built from a list of measured and predicted phases of these elements, in the same method. Most of those were relaxed by a learned potential and then loosely by DFT, which in a few left the potential's cell as it was.", "The energies of the metals with a U, and of O₂, F₂ and Cl₂, each have a shift that is fitted to measured formation enthalpies.", "A label such as Br1 counts that element's sites, in the structure's order.", "The formation energy is relative to bcc K, fcc Cu, Mn's fitted energy and solid Br₂.", "Our list of phases has no other structure of this formula, so none was compared.", "r²SCAN binds monovalent Cu in halides too weakly against divalent Cu and the metal, by 0.3 to 0.5 eV for each Cu atom in our tests against measurement. So it makes the real CuCl, CuBr and CuI unstable, and halides with less Cu too stable.", "r²SCAN+U+rVV10 can choose the wrong magnetic order, or give one to a crystal that really has none."], "caution": "Some of these results are doubtful; see the notes after them.", "structure": {"cell": {"a": 8.409, "b": 12.283, "c": 9.679, "beta": 111.66}, "sites": [["K", "4e", 0, 0.3365, 0.25], ["Cu", "4e", 0, 0.6752, 0.25], ["Mn", "4a", 0, 0, 0], ["Br", "4e", 0, 0.0739, 0.25], ["Br", "8f", 0.09, 0.2069, 0.5961], ["Br", "8f", 0.1712, 0.4457, 0.9414]], "relaxed_in": "r²SCAN+U+rVV10 (U = 1.7 eV on Mn)", "before_relaxation": {"source": "a calculated one from the Alexandria database", "space_group": "C2/c", "cell": {"a": 8.927, "b": 11.927, "c": 9.916, "beta": 113.15}, "sites": [["K", "4e", 0, 0.3406, 0.25], ["Cu", "4e", 0, 0.692, 0.25], ["Mn", "4a", 0, 0, 0], ["Br", "4e", 0, 0.0639, 0.25], ["Br", "8f", 0.099, 0.2024, 0.593], ["Br", "8f", 0.1985, 0.4348, 0.9276]]}}, "values": {"formation_energy_eV_per_atom": -1.076, "energy_above_hull_meV_per_atom": 64, "band_gap_eV": 0.0, "states_at_fermi_level_per_eV_per_atom": 0.08, "unenhanced_sommerfeld_coefficient_mJ_per_K2_per_mol_of_atoms": 0.18, "density_g_per_cm3": 3.98, "volume_Å3_per_atom": 29.04, "magnetic_order": "ferrimagnetic", "kind_of_order_is_decided_in_this_method": true, "net_moment_μB_per_formula_unit": 4.0, "dimensions_of_bonding": 3, "is_polar": false, "nearest_neighbours_Å": {"Cu–Br": 2.39, "Mn–Br": 2.58, "K–Br": 3.23}, "neighbours": {"K": "9 Br (7 at 3.23 to 3.53 and 2 at 4.00 Å)", "Cu": "4 Br (2 at 2.39 and 2 at 2.40 Å) [CuBr₄, with angles of 98, 103, 105 and 128°]", "Mn": "6 Br (2 at 2.58, 2 at 2.69 and 2 at 2.72 Å) [MnBr₆ octahedron, angles 84 to 96°]", "Br1": "2 Mn at 2.58 Å (139° apart) and 1 K at 3.23 Å", "Br2": "1 Cu at 2.39 Å, 1 Mn at 2.72 Å (Cu–Br–Mn 132°) and 2 K at 3.26 and 3.53 Å", "Br3": "1 Cu at 2.40 Å, 1 Mn at 2.69 Å (Cu–Br–Mn 126°) and 2 K at 3.27 and 4.00 Å"}, "lowest_mixture_of_other_formulas": [{"formula": "KMnBr3", "space_group": "Pnma", "share_of_atoms": 0.625, "formation_energy_eV_per_atom": -1.572, "structure_is_from": "the Materials Project"}, {"formula": "CuBr2", "space_group": "C2/m", "share_of_atoms": 0.375, "formation_energy_eV_per_atom": -0.422, "structure_is_from": "the Materials Project"}], "energy_above_that_mixture_meV_per_atom": 64}, "notes_on_the_results": {"notes": ["The states at the Fermi level are averaged over about 0.1 eV. Its bands overlap so little that this average may be what gives it most of them, so they and the Sommerfeld coefficient are only rough.", "Through its 4 Br, Cu shares corners with 4 Mn. Through its 6 Br, Mn shares corners with 4 Cu and 2 Mn (Mn–Br–Mn 139°). That count leaves out K.", "The gap depends on the magnetic order: on the k-points of the final runs in r²SCAN+U+rVV10, an order with opposed spins at +7.9 meV per Mn has a gap of about 0.3 eV, where the given order has none.", "Occupations of the d shells' natural orbitals, out of 1 for each spin, with U = 1.7 eV on Mn: Mn, majority 1.00 × 3, 0.99, 0.96 and minority 0.12, 0.10, 0.03 × 2, 0.02.", "The electrons with a U may settle in several states, and this is the lowest that a search found in this cell.", "Any gap is under 0.05 eV, as the valence and conduction bands touch or nearly do. They are at most 0.03 eV apart.", "The crystal comes out as a metal with its U, which suits insulators: a U favours moments, and an order of charges or orbitals that would open a gap can be missed."]}, "run_times": {"relaxation_and_ground_state": ["The learned potential PET-OMat, first guess at the structure, which DFT may not use (16 atoms): 12 s on 4 vCPUs (AMD EPYC).", "r²SCAN+U+rVV10 single point, 3 runs (spin-polarised): from 52 s (16 atoms, 3×3×3 k-mesh) to 64 s (32 atoms, 24 k-points, light settings) on 16 vCPUs (Intel Xeon), summing to 3.0 min.", "r²SCAN+U+rVV10 search for the lowest filling of the orbitals, 2 runs (16 atoms, 9 k-points, spin-polarised, light settings): 38 to 42 s each on 4 vCPUs (Intel Xeon).", "r²SCAN+U+rVV10 single point, 14 runs (spin-polarised): from 11 s (16 atoms, 3×3×3 k-mesh) to 5.0 min (32 atoms, 120 k-points) on 16 vCPUs, summing to 12 min.", "r²SCAN+U+rVV10 single point, 2 runs (16 atoms, 12 k-points, spin-polarised, light settings): 18 to 19 s each on 4 vCPUs (Intel Xeon).", "r²SCAN+U+rVV10 relaxation (16 atoms, 100 k-points, spin-polarised, 9 steps): 1.9 min on 16 vCPUs (Intel Xeon).", "r²SCAN+U+rVV10 single point with band energies, 3 runs (16 atoms, 240 k-points, spin-polarised): from 44 s (bands at 14 k-points) to 87 s (bands at 168 k-points) on 16 vCPUs (Intel Xeon), summing to 3.0 min.", "Together these used 5.4 vCPU-hours."]}}